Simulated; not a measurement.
{"formula": "Ti3CN2", "space_group": "Immm", "property": "surface energy and work function", "of": {"face": "(0 1 1)", "termination": "half a plane of Ti, with N at 0.64 Å, Ti at 1.29 Å and C at 1.93 Å beneath it as cut"}, "method": {"name": "r²SCAN on a slab", "program": "dft", "known_error": "In our r²SCAN tests, work functions were 0.2 eV too low on average and up to 0.7 (37 faces of 16 crystals), and five elements' mean surface energies within 21% of measurement; compounds' are untested."}, "notes": ["The surface stress is rough: in our test on one face of a metal, it went from 0.8 to 1.9 N/m with the mesh and the thickness.", "The cut leaves half of one plane on each side, and a face that ends in a whole plane can have very different values.", "The cut breaks 53.0 Ti–Ti (3.00 to 3.04 Å), 26.5 Ti–N (2.13 Å) and 6.6 Ti–C (2.13 Å) bonds per nm², for the two new faces together.", "The slab is bare and stoichiometric. A learned potential (PET-OMat) chose its cut and starting positions, from which r²SCAN relaxed it. A reconstruction may have been missed, and no other thickness was tried."], "structure": {"cell": {"a": 3.014, "b": 4.256, "c": 9.058}, "sites": [["Ti", "2a", 0, 0, 0], ["Ti", "4i", 0, 0, 0.336], ["C", "2d", 0.5, 0, 0.5], ["N", "4j", 0.5, 0, 0.1659]], "relaxed_in": "r²SCAN", "starting_structure": "a calculated one from the Alexandria database", "slab": {"atoms": 48, "thickness_A": 15.4, "surface_cell": {"a": 5.23, "b": 6.03, "gamma": 106.8}}}, "values": {"surface_energy_J_per_m2": 2.75, "work_function_eV": 2.26, "tensile_surface_stress_averaged_over_directions_N_per_m": -0.5, "outer_atoms_move_out_from_slab_middle_A": {"Ti": -0.18}}, "ground_state": {"method": "r²SCAN", "program": "dft", "energy_above_hull_meV_per_atom": 0, "magnetic_order": "none"}, "notes_on_the_results": {"notes": ["Another cut of this face gives 2.81 J/m², as the mean of its two sides."]}, "run_times": {"this_property": ["The learned potential PET-OMat, first guess at the structure, which DFT may not use (6 atoms): 8 s on 4 vCPUs (AMD EPYC).", "The learned potential PET-OMat, screening and relaxations of candidate slabs, 3 runs (at most 112 atoms): from 29 s (1 face) to 2.5 min (14 faces) on 16 vCPUs (AMD EPYC), summing to 3.7 min.", "r²SCAN relaxation in a fixed cell, 5 runs (cell with vacuum): from 12 s (18 atoms, 108 k-points, 4 steps) to 61 s (48 atoms, 42 k-points, 5 steps) on 16 vCPUs (AMD EPYC), summing to 2.8 min.", "r²SCAN single point, 8 runs: from 14 s (18 atoms, 234 k-points, cell with vacuum) to 77 s (48 atoms, 99 k-points, cell with vacuum) on 16 vCPUs (AMD EPYC), summing to 4.5 min.", "r²SCAN single point, 2 runs (6 atoms): 52 s (3,348 k-points) and 54 s (3,366 k-points) on 4 vCPUs (AMD EPYC).", "Together these used 3.0 vCPU-hours.", "These runs were for 5 cuts of its faces together."]}}